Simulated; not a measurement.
{"material": "amorphous Si₅₃Al₂₉Ca₁₃Ti₅ oxide", "family": "silicate glasses and oxynitrides", "design": {"base": "Si", "second": "Al", "second_percent": 29, "third": "Ti", "third_percent": 5, "fourth": "Ca", "fourth_percent": 13, "nitrogen": 0}, "nominal_atomic_percent": {"Al": 10.64, "Ca": 4.77, "O": 63.3, "Si": 19.45, "Ti": 1.83}, "method": "One cell of this glass, which learned potentials quenched from the melt and DFT then relaxed. One cell's values scatter about the glass's. Springs kept the hot anions from pairing. So fast a quench leaves more disorder than a real glass has, and the composition may really crystallise or unmix. VASP then calculated the cells in r²SCAN+rVV10 at one k-point, without spin. A cell counts as relaxed if no force is over 0.15 eV/Å. A learned potential proposes how the ions follow a strain or a field, and directions in which it slides are pinned. That can leave one cell's modulus a fifth too high. The moduli are Voigt's averages, an upper bound. Neighbours are counted within 1.32 times the cation's usual distance to its three nearest anions, and their means are over the cations. The mean bond length averages each kind of bond's median. The formation energy is from the elements' crystals and molecules, whose runs had their own cutoff and k-meshes, with no correction. The electrons' responses are plain r²SCAN's. The spectrum is of independent electrons on a finer mesh, with the empty bands raised by HSE06's shift. Tauc's line is fitted where α is 30,000 to 200,000 per cm, and no gap is given where it ends well below the cells' lowest transitions. The index is at 633 nm, from ε∞ in a finite field, with that spectrum's dispersion.", "check_against_measurements": {"summary": "Against measurements on dense films and bulk glasses of oxides and oxynitrides, this method's mean error, and its root-mean-square error in a change, were: density 1% low and 5% (45 cases); Young's modulus 18% low and 21% (29 cases); index 1% high and 3% (34 cases); dielectric constant κ 3% low and 37% (76 cases); Tauc gap 13% low and 23% (31 cases, and 1 with no value). Over amorphous materials of all sorts, they were 1% high and 2% for 50 bond lengths, and 1% high and 13% for 53 coordination numbers. No formation energy or thermal conductivity was compared.", "properties": {"density": {"bar": "met", "least_change_taken_as_resolved": "12%"}, "Young's modulus": {"bar": "missed, with an error in a change of 21% (23% among films), against a bar of 11% and 64% for predicting no change", "least_change_taken_as_resolved": "26%"}, "refractive index": {"bar": "missed, with an error in a change of 4.1% among films, against a bar of 3.5% and 19% for predicting no change", "least_change_taken_as_resolved": "7%"}, "dielectric constant κ": {"bar": "missed, with an error in a change of 37% (45% among films), against a bar of 15% and 90% for predicting no change", "least_change_taken_as_resolved": "45%"}, "Tauc gap": {"bar": "missed, with an error in a change of 23%, against a bar of 9% and 39% for predicting no change", "least_change_taken_as_resolved": "26%"}, "mean bond length": {"bar": "missed, with an error in a change of 2.7% among films, against a bar of 2% and 22% for predicting no change", "least_change_taken_as_resolved": "4%"}, "mean coordination number": {"bar": "missed, with an error in a change of 13% (15% among films), against a bar of 10% and 69% for predicting no change", "least_change_taken_as_resolved": "17%"}}}, "atoms_in_the_cell": {"Al": 10, "Ca": 5, "O": 62, "Si": 19, "Ti": 2}, "density_g_per_cm3": 2.689, "youngs_modulus_gpa": 74.366, "mean_coordination": 4.333, "mean_bond_length_angstrom": 1.829, "formation_energy_ev_per_atom": -3.103, "static_dielectric_constant": 7.322, "refractive_index": 1.612, "bulk_modulus_gpa": 51.334, "shear_modulus_gpa": 29.544, "electronic_dielectric_constant": 2.555, "hse06_gap_between_levels_at_gamma_ev": 4.972, "failures": [], "structure_from_the_learned_potential": {"cubic_cell_side_angstrom": 10.961, "positions_angstrom": {"Al": [[5.979, 8.529, 1.482], [4.939, 2.194, 9.776], [2.242, 3.641, 2.798], [0.969, 10.816, 9.136], [9.198, 6.737, 3.873], [9.994, 3.743, 3.179], [3.607, 9.148, 0.627], [1.838, 0.346, 2.715], [1.018, 5.8, 4.502], [10.657, 6.425, 6.727]], "Ca": [[3.161, 9.219, 5.242], [6.329, 10.453, 7.354], [5.406, 0.674, 1.582], [6.957, 5.234, 2.494], [4.923, 3.947, 5.308]], "O": [[9.585, 3.085, 6.92], [7.091, 7.265, 1.049], [10.221, 3.589, 1.485], [3.43, 1.977, 6.494], [3.378, 8.715, 9.895], [6.595, 7.15, 6.429], [1.231, 6.871, 7.384], [7.0, 9.429, 5.211], [0.593, 9.328, 3.16], [5.137, 5.582, 3.806], [6.965, 0.798, 4.016], [3.566, 5.186, 7.306], [10.7, 4.818, 10.106], [0.325, 4.82, 6.106], [4.587, 3.799, 9.307], [0.231, 9.322, 9.64], [3.867, 1.66, 0.077], [0.12, 0.729, 2.65], [8.925, 5.053, 3.587], [4.342, 10.525, 6.44], [8.981, 2.843, 10.348], [10.065, 7.297, 2.476], [6.403, 3.173, 3.269], [3.021, 3.086, 4.299], [9.96, 9.825, 1.079], [8.221, 0.461, 9.436], [2.966, 10.31, 1.822], [0.738, 4.301, 3.53], [4.327, 7.717, 1.734], [9.048, 10.143, 3.596], [0.912, 2.273, 5.794], [7.367, 2.687, 8.324], [1.705, 3.217, 10.757], [4.618, 6.477, 9.329], [0.922, 3.388, 8.23], [2.313, 5.299, 9.513], [4.866, 1.052, 8.459], [1.404, 0.634, 10.655], [8.325, 0.748, 6.879], [9.466, 7.645, 10.691], [2.388, 0.501, 4.418], [3.582, 7.836, 7.313], [2.312, 0.102, 8.053], [7.504, 7.243, 3.951], [8.462, 9.364, 7.903], [0.958, 8.081, 0.845], [10.567, 0.373, 8.144], [4.874, 8.045, 4.446], [9.048, 2.427, 3.86], [6.453, 1.972, 10.682], [6.623, 9.707, 2.605], [5.813, 8.665, 8.515], [7.163, 2.812, 5.72], [1.7, 6.957, 3.172], [2.624, 6.293, 5.232], [9.143, 6.726, 7.419], [8.436, 5.232, 0.437], [10.586, 6.884, 5.004], [5.272, 9.752, 0.471], [7.426, 6.671, 9.436], [2.219, 2.031, 1.966], [3.158, 4.993, 2.236]], "Si": [[7.779, 1.988, 9.765], [7.478, 2.355, 4.113], [4.369, 8.024, 8.821], [2.393, 1.911, 5.239], [10.627, 8.737, 0.024], [2.706, 6.525, 6.853], [8.156, 2.377, 6.941], [9.612, 4.122, 0.141], [3.675, 0.627, 7.438], [7.463, 10.226, 3.86], [0.21, 3.343, 6.777], [9.069, 10.851, 8.134], [8.133, 6.77, 10.87], [2.271, 1.809, 0.3], [0.601, 7.848, 2.414], [1.15, 4.198, 9.624], [10.306, 10.309, 2.593], [6.392, 7.86, 4.984], [3.834, 5.135, 8.954]], "Ti": [[7.655, 7.611, 7.907], [3.796, 6.468, 3.095]]}}, "structure_relaxed_by_dft": {"cubic_cell_side_angstrom": 10.89, "positions_angstrom": {"Al": [[5.962, 8.496, 1.488], [4.92, 2.208, 9.746], [2.246, 3.631, 2.768], [0.964, 10.748, 9.057], [9.118, 6.618, 3.835], [9.929, 3.644, 3.18], [3.62, 9.159, 0.63], [1.826, 0.354, 2.725], [1.023, 5.738, 4.485], [10.577, 6.42, 6.677]], "Ca": [[3.148, 9.22, 5.157], [6.31, 10.457, 7.302], [5.562, 0.795, 1.61], [6.889, 5.102, 2.42], [4.769, 4.096, 5.524]], "O": [[9.49, 3.145, 6.866], [7.03, 7.203, 1.037], [10.087, 3.478, 1.479], [3.403, 2.029, 6.491], [3.366, 8.777, 9.818], [6.462, 6.949, 6.397], [1.217, 6.899, 7.323], [6.919, 9.265, 5.251], [0.563, 9.198, 3.169], [5.11, 5.453, 3.777], [6.906, 0.731, 4.156], [3.559, 5.195, 7.329], [10.644, 4.835, 10.109], [0.357, 4.817, 6.082], [4.574, 3.834, 9.338], [0.175, 9.29, 9.57], [3.884, 1.663, 0.135], [0.108, 0.694, 2.649], [8.829, 4.931, 3.59], [4.343, 10.509, 6.364], [8.987, 2.823, 10.154], [10.004, 7.125, 2.43], [6.519, 2.909, 2.895], [3.01, 3.127, 4.296], [9.846, 9.715, 1.112], [8.148, 0.461, 9.275], [2.91, 10.215, 1.85], [0.728, 4.259, 3.492], [4.318, 7.681, 1.709], [8.998, 10.029, 3.668], [0.886, 2.271, 5.773], [7.264, 2.69, 8.192], [1.73, 3.219, 10.713], [4.588, 6.521, 9.338], [0.906, 3.396, 8.211], [2.287, 5.337, 9.5], [4.824, 1.071, 8.432], [1.423, 0.639, 10.563], [8.284, 0.79, 6.737], [9.376, 7.572, 10.58], [2.37, 0.53, 4.419], [3.58, 7.827, 7.258], [2.293, 0.079, 7.959], [7.439, 7.14, 3.929], [8.415, 9.306, 7.755], [0.931, 8.002, 0.82], [10.523, 0.402, 8.032], [4.803, 7.923, 4.4], [9.04, 2.314, 3.904], [6.46, 1.996, 10.592], [6.602, 9.633, 2.642], [5.804, 8.654, 8.424], [7.07, 2.887, 5.58], [1.72, 6.884, 3.162], [2.644, 6.173, 5.22], [9.049, 6.666, 7.348], [8.337, 5.156, 0.407], [10.508, 6.829, 4.949], [5.285, 9.755, 0.498], [7.327, 6.604, 9.342], [2.196, 2.015, 1.979], [3.153, 4.963, 2.154]], "Si": [[7.742, 1.995, 9.619], [7.448, 2.275, 4.028], [4.349, 8.047, 8.765], [2.377, 1.946, 5.223], [10.525, 8.665, 0.019], [2.692, 6.521, 6.821], [8.069, 2.418, 6.803], [9.536, 4.069, 0.133], [3.655, 0.647, 7.388], [7.411, 10.102, 3.934], [0.195, 3.347, 6.756], [9.029, 10.79, 7.984], [8.047, 6.699, 10.775], [2.283, 1.799, 0.319], [0.592, 7.737, 2.388], [1.149, 4.208, 9.603], [10.224, 10.199, 2.625], [6.309, 7.709, 4.966], [3.818, 5.168, 8.983]], "Ti": [[7.56, 7.551, 7.821], [3.796, 6.413, 3.049]]}}, "run_times": ["melt and quench on the learned potential PET-MAD-S 1.6 (with VASP's single points, to correct its pressure), 6 runs (96 to 101 atoms): 7,523 to 9,959 s each on 4 vCPUs (AMD EPYC).", "r²SCAN+rVV10 relaxation in VASP, 6 runs (96 to 101 atoms): 307 to 896 s each on 16 vCPUs (AMD EPYC).", "r²SCAN response to a field in VASP, 4 runs (98 to 101 atoms): 1,435 to 2,311 s each on 16 vCPUs (AMD EPYC).", "r²SCAN+rVV10 force constants in VASP, 4 runs (98 to 101 atoms): 523 to 1,004 s each on 16 vCPUs (AMD EPYC, Intel Xeon).", "r²SCAN+rVV10 elastic constants in VASP, 6 runs (96 to 101 atoms): 723 to 2,056 s each on 16 vCPUs (AMD EPYC, Intel Xeon).", "HSE06 levels in VASP, 4 runs (98 to 101 atoms): 125 to 209 s each on 16 vCPUs (AMD EPYC, Intel Xeon).", "r²SCAN optical spectrum in VASP, 4 runs (98 to 101 atoms): 570 to 869 s each on 16 vCPUs (AMD EPYC, Intel Xeon).", "r²SCAN response to a field in VASP (again, by damped steps, as the Born charges had missed their sum rule), 2 runs (98 atoms): 1,581 to 3,052 s each on 16 vCPUs (AMD EPYC)."]}